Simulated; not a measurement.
{"step": "Ru(CH3C(O)CHC(CH2)O)* → Ru* + CH3C(O)CHC(CH2)O*", "face": "Ru(10-11)", "about": "Part of a network of reactions for the thermal atomic layer deposition of Ru on itself. The slab was cut from the crystal at rev-vdW-DF2's lattice (a = 2.711, c = 4.276 Å), and is 6.5 Å thick, with its lowest 50% of atoms held. In rev-vdW-DF2 its surface energy is 10% above that of the lowest face that was tried, (0001). In rev-vdW-DF2's tests of this slab with Cl, CO and an adatom, a finer k-mesh than the energies' moved an energy of adsorption by up to 0.02 eV (1.0%), a wider cell (where the site was the same) by 0.008 eV (0.4%), and more held layers by 0.09 eV (4.8%), where the percentages are of those energies' mean size.", "method": "Plane-wave PAW DFT in our DFT code. rev-vdW-DF2 made the structures and vibrations, from starts that learned potentials proposed, and r²SCAN+rVV10, optB88-vdW and RPBE are single points on those structures. optB88-vdW is close kin to rev-vdW-DF2, so their agreement shows little, and RPBE has no dispersion, so it binds large fragments too weakly. A star marks what is adsorbed. Each fragment is alone in its cell on a clean face, where a film that grows is crowded and rough. Energies are electronic, with no zero-point energy unless they say so. The slab is Ru56, with its lowest 28 atoms held, in a cell of 0.93 nm² by 25 Å, with a dipole correction. Its k-mesh is 2×2 shifted for structures and 3×3 for energies, which are extrapolated from a Gaussian smearing of 0.2 eV. Each energy had a search for lower electronic states. rev-vdW-DF2's also tested for a magnet, and the other methods have spin only where it found one. Wavenumbers are with the slab held still, so by the reduced mass the stretch of a bond to one of its atoms is too low, by up to about half where that atom is much the lighter. Reactants and products are each at their lowest found, and apart, from runs that aren't among those timed here. Atoms count as bonded within 1.22 times the sum of their covalent radii plus 0.1 Å, and hollows of different stacking aren't told apart.", "search": "The learned potential PET-MAD began 32 scans, and refined the lowest, which it also tried at 24 other places. Another learned potential climbed from 32 copies of the lowest tops. DFT tried 3 of the lowest paths, and a lower one may exist. Moves between sites and conformers are taken to be faster than the step. One calculator jumped between all these structures, which is the likely cause of any warning on its trajectory's energy.", "known_errors": ["Against 15 barriers of small molecules on Ru, Rh, Ir and NiAl, derived from measurements (three are those of functionals that match molecular beams, one of them RPBE), the mean absolute error was 0.41 eV (46% of the mean size) in rev-vdW-DF2, 0.50 (55%) in r²SCAN+rVV10, 0.35 (39%) in optB88-vdW and 0.16 (18%) in RPBE. On average rev-vdW-DF2 put the 7 from the gas 0.56 eV (77%) too low, the 5 splittings on the surface 0.29 eV (31%) too low and the 3 recombinations 0.28 eV (22%) too high. In rev-vdW-DF2, 29 differences between them of over 0.2 eV (0.87 on average) were 58% off, and 86% had the right sign. So rev-vdW-DF2 missed our pass mark (0.2 eV and 25%, with differences under 50% off and 85% right in sign). RPBE met it. Trends between faces are barely tested. No measured case had a halogen, a precursor or a large ligand, or was on Mo or a silicide.", "In all 26 whole reactions that were checked against tabulated enthalpies (of metal halides, carbonyls and RuO₄), all four methods put the way from the gaseous precursor to the film too far uphill, by a mean 1.6 to 1.9 eV a molecule (47% to 57% of the mean size). Their spread doesn't show this error, and how it's shared among the steps is unknown.", "A random 162 steps were searched again on PET-MAD alone, about three times as hard and from another seed. In rev-vdW-DF2 its top was over 0.1 eV lower (about 14% of a typical barrier) in 24, and that much higher in 11. Only 10 of the lower ones were converged saddles that lead to the products, and those were at most 0.5 eV lower.", "As a test of the program alone, VASP made r²SCAN+rVV10 single points on the same structures for 1099 steps of smaller fragments without spin. Its barriers differed from our DFT code's by a mean 0.004 eV (0.6% of their mean size), and by at most 0.03."], "outcome": "The top is a saddle that was converged on DFT's forces, with a negative curvature along its mode. DFT relaxations from its two sides gave the structures before and after it. Those could stop at 0.05 eV/Å, so either may be a shelf and no true minimum.", "top_above_the_reactants_eV": {"rev-vdW-DF2": 0.74, "r²SCAN+rVV10": 0.74, "optB88-vdW": 0.74, "RPBE": 0.8, "range": "0.06 eV, 8% of their mean size (0.00 eV without RPBE)"}, "reaction_energy_eV": {"rev-vdW-DF2": -0.29, "r²SCAN+rVV10": -0.27, "optB88-vdW": -0.32, "RPBE": -0.18, "range": "0.14 eV, 53% of their mean size (0.05 eV without RPBE)", "signs": "agree"}, "rates": {"about": "By transition-state theory, at kT/h over the highest in free energy of the top and the two sides, with no tunnelling, diffusion or count of equivalent paths. Where two fragments meet, a constant is per site, and is to be multiplied by both coverages. The adsorbate's atoms vibrate harmonically on a rigid slab, with imaginary modes and those under 50 cm⁻¹ raised to that, which understates the entropy of what is loosely bound.", "°C": [200, 300, 400], "forward": {"rev-vdW-DF2_zero_point_change_to_the_top_eV": -0.06, "rev-vdW-DF2_prefactor_over_the_top_at_300_°C_per_s": "8.9e+12", "log10_rate_constant_per_s": {"rev-vdW-DF2": [5.7, 7.0, 7.9], "r²SCAN+rVV10": [5.7, 7.0, 7.9], "optB88-vdW": [5.8, 7.0, 8.0], "RPBE": [5.1, 6.5, 7.5], "range": [0.7, 0.5, 0.5], "range_without_RPBE": [0.1, 0.0, 0.1]}}, "backward": {"rev-vdW-DF2_zero_point_change_to_the_top_eV": -0.09, "rev-vdW-DF2_prefactor_over_the_top_at_300_°C_per_s": "1.3e+13", "log10_rate_constant_per_s": {"rev-vdW-DF2": [3.0, 4.8, 6.1], "r²SCAN+rVV10": [3.2, 5.0, 6.2], "optB88-vdW": [2.8, 4.6, 5.9], "RPBE": [3.5, 5.2, 6.4], "range": [0.7, 0.6, 0.5], "range_without_RPBE": [0.4, 0.4, 0.3]}}}, "in_rev-vdW-DF2": {"apart": {"Ru(CH3C(O)CHC(CH2)O)*": "Ru to 4 Ru; C to 2 Ru; C to 1 Ru (×2); O to 2 Ru", "Ru*": "Ru to 4 Ru", "CH3C(O)CHC(CH2)O*": "C to 1 Ru (×4); O to 2 Ru (×2)"}, "along_the_path": {"before": {"eV_against_the_top_on_the_structures_mesh": -0.59, "parting_Ru1–O6_Å": 2.0, "bonded": "Ru to 4 Ru; C to 2 Ru; C to 1 Ru (×3); O to 2 Ru"}, "top": {"eV_against_the_top_on_the_structures_mesh": 0.0, "parting_Ru1–O6_Å": 2.81, "bonded": "Ru to 4 Ru; C to 1 Ru (×3); C to 2 Ru; H to 1 Ru; O to 2 Ru"}, "after": {"eV_against_the_top_on_the_structures_mesh": -0.18, "parting_Ru1–O6_Å": 4.33, "bonded": "Ru to 4 Ru; C to 2 Ru (×3); H to 1 Ru (×2); O to 2 Ru"}}, "at_the_top": {"bonds_to_the_slab_Å": {"Ru1–Ru(s)": [2.38, 2.41, 2.62, 2.65], "C2–Ru(s)": [2.15], "C5–Ru(s)": [2.37], "C7–Ru(s)": [2.14, 2.43], "H8–Ru(s)": [2.0], "C9–Ru(s)": [2.37], "O14–Ru(s)": [2.11, 2.15]}, "own_bonds_Å": {"C2–C5": 1.49, "C5–O6": 1.28, "C5–C7": 1.49, "C7–H8": 1.15, "C7–C9": 1.46, "C9–C10": 1.51, "C9–O14": 1.35}, "bader_charge_e": -1.06, "bader_charges_e": {"Ru1": 0.05, "C2": -0.24, "C5": 0.78, "O6": -1.11, "C7": -0.24, "C9": 0.5, "C10": 0.03, "O14": -1.03}, "work_function_eV": {"clean": 5.2, "with_it": 4.56}, "d_band_centre_of_the_bonded_atoms_when_clean_eV": -1.38, "largest_move_of_a_slab_atom_Å": 0.14, "wavenumbers_cm-1": "71i 69 106 121 131 137 159 202 205 256 275 326 373 395 426 474 516 570 608 623 770 866 945 959 986 1001 1023 1055 1169 1193 1265 1315 1338 1394 1413 1425 2460 2639 2920 3002 3004 3073", "structure_Å": "Ru1 0.00 0.00 1.45; C2 4.13 2.24 1.86; H3 5.26 2.21 1.85; H4 3.80 3.03 2.55; C5 3.52 0.91 2.14; O6 2.38 0.81 2.71; C7 4.29 -0.29 1.71; H8 5.43 -0.16 1.71; C9 3.83 -1.65 1.98; C10 3.02 -2.03 3.19; H11 2.24 -1.28 3.40; H12 3.70 -2.07 4.06; H13 2.57 -3.02 3.06; O14 4.58 -2.68 1.53; Ru(s) 0.79 1.41 -0.29; Ru(s) 0.76 -1.52 -0.26; Ru(s) -1.79 1.33 0.08; Ru(s) -1.78 -1.42 0.10; Ru(s) 3.02 2.71 0.08; Ru(s) 2.92 -0.09 0.08; Ru(s) 5.68 -0.06 -0.27; Ru(s) 2.98 -2.82 0.11; Ru(s) 5.73 -2.76 -0.24"}}, "run_times": ["a search for a fragment's poses with the learned potential PET-MAD (70 atoms): 579 s on 16 vCPUs (AMD EPYC).", "a search for a step's saddles with the learned potential PET-MAD (70 atoms): 1,724 s on 16 vCPUs (AMD EPYC).", "rev-vdW-DF2 search for a saddle and its ends in our DFT code, with the learned potential PET-MAD choosing the steps, 2 runs (70 atoms): 728 to 6,683 s each on 16 vCPUs (Intel Xeon).", "rev-vdW-DF2 relaxation of a slab in our DFT code (56 atoms): 27 s on 16 vCPUs (AMD EPYC).", "rev-vdW-DF2 single point on a slab in our DFT code, with a search for lower electronic states, 3 runs (56 to 70 atoms): 19 to 962 s each on 16 vCPUs (AMD EPYC, Intel Xeon).", "r²SCAN+rVV10 single point on a slab in our DFT code, with a search for lower electronic states, 2 runs (56 to 70 atoms): 107 to 297 s each on 16 vCPUs (AMD EPYC).", "optB88-vdW single point on a slab in our DFT code, with a search for lower electronic states, 2 runs (56 to 70 atoms): 41 to 68 s each on 16 vCPUs (AMD EPYC, Intel Xeon).", "RPBE single point on a slab in our DFT code, with a search for lower electronic states, 2 runs (56 to 70 atoms): 29 to 42 s each on 16 vCPUs (AMD EPYC, Intel Xeon).", "searches for saddles and their ends with a learned potential, and not DFT (70 atoms): 20 s on one shared H100.", "rev-vdW-DF2 force constants of an adsorbate by finite differences in our DFT code, 3 runs (70 atoms): 308 to 785 s each on 16 vCPUs (AMD EPYC, Intel Xeon)."]}